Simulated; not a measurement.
{"formula": "AgPdSe4", "space_group": "P2/c", "property": "optical response and colour of a metal", "method": {"name": "r²SCAN", "program": "dft", "known_error": "In our tests on 21 metals, its reflectance near 633 nm missed the measured one by 4 percentage points in the median, but by 19 to 28 in copper, TiN and AuAl₂, and in an earlier test by 38 in VN."}, "notes": ["The spectrum is that of independent particles, without local fields or spin–orbit coupling. The free electrons' damping isn't calculated, but taken as 0.1 eV. The transitions between bands are smeared by 0.1 eV, and their lifetimes, which would smooth peaks and dips, are left out.", "A reflectance is a flat surface's at normal incidence, and the colour is that of its mirror reflection in daylight. They and ε are means over polarisations. The film is free-standing and has that mean ε, and the sunlight is AM1.5G. The sphere is far smaller than the wavelength, and a value for a range is a mean over photon energy.", "The lowest plasmon is taken as the first energy at which ε₁ rises through zero with an ε₂ under 2, or under 5 if that zero is sharp. The strongest peak of energy loss can lie far higher. Over 8 eV ε₁ often grazes zero, so the plasmon can be many eV wide, and another zero could have counted. Its energy hasn't been tested against measurement."], "values": {"unscreened_plasma_energy_of_free_electrons_eV": 2.58, "least_unscreened_plasma_energy_over_polarisations_eV": 2.28, "polarisation_of_plasmon_and_onset": "in the direction in which the crystal conducts best", "lowest_plasmon_eV": 18.38, "interband_onset_eV": null, "reflectance_percent": {"450 nm": 44, "550 nm": 43, "633 nm": 42, "650 nm": 42}, "permittivity_at_633_nm": {"ε1": 8.5, "ε2": 14}, "interband_ε2": {"0.5 eV": 24, "0.75 eV": 10, "1 eV": 5.5, "1.25 eV": 5.8, "1.5 eV": 11, "2 eV": 14, "3 eV": 12, "5 eV": 5.3}, "colour_CIELAB": {"L*": 71, "a*": -1, "b*": -1, "C*": 1}, "sunlight_absorbed_by_an_opaque_piece_percent": 57, "daylight_through_a_10_nm_film_percent": 30, "width_of_hyperbolic_range_eV": 0.0, "absorption_of_a_small_sphere_in_water_um2_per_um3": {"400 to 700 nm": 14, "700 to 1350 nm": 6.2}, "mean_interband_ε2_from_800_to_2500_nm": 9.3}, "structure": {"cell": {"a": 8.266, "b": 4.142, "c": 9.212, "beta": 120.95}, "sites": [["Ag", "2e", 0, 0.0462, 0.25], ["Pd", "2b", 0.5, 0.5, 0], ["Se", "4g", 0.2192, 0.4235, 0.7185], ["Se", "4g", 0.305, 0.1147, 0.5471]], "relaxed_in": "r²SCAN", "starting_structure": "a calculated one from the Alexandria database"}, "ground_state": {"method": "r²SCAN", "program": "dft", "energy_above_hull_meV_per_atom": 55, "magnetic_order": "none"}, "notes_on_the_results": {"notes": ["The free electrons' plasma energy is 2.58 eV (2.9 at 16° from a, 2.5 at 47° from c and 2.3 along b). The plasmon is given for light polarised in the direction in which the crystal conducts best. That polarisation's ε₁ first rises through zero at 0.99 eV, but with an ε₂ of 6.9 that is too damped to count as a plasmon. The lowest zero that is sharp, or has little loss, is the plasmon at 18.38 eV.", "Up to 8 eV, the mean ε₂ of the transitions between bands has local peaks of 15 at 2.4 eV and 5.5 at 6.7 eV. For light polarised in the direction in which the crystal conducts best, the ε₂ of the transitions between bands is already over 1 at 0.3 eV, the lowest energy that is looked at, so no onset is given. A clear window, in which it stays under 1 just above the plasmon, is looked for only where the plasmon lies under 5 eV.", "At 633 nm, depending on the polarisation, the reflectance runs from 38 to 47%, a contrast of 9 points.", "Between 0.5 and 5 eV, a small sphere of it in water absorbs with its most prominent peak at 0.95 eV, where its cross-section for each volume is 12 μm² per μm³ and ε is −2.9 + 6.9i for the polarisation that absorbs most. By 5 eV that cross-section has risen further, to 58. The sphere's plasmon needs ε₁ near −3.5 and a small ε₂.", "From 3.89 eV to 6.37 eV, ε₁ is negative for one polarisation and positive for another, and that is the widest of several such stretches. But to count as hyperbolic it has to be larger in size than ε₂ in both, and no such range is 0.05 eV wide. Within that stretch it comes nearest at 5.00 eV, where ε is −2.7 + 5.8i at 14° from c and 2.8 + 4.6i at 45° from a."]}, "run_times": {"this_property": ["r²SCAN single point with independent-particle optics (12 atoms, 210 k-points, 105-point k-mesh for the optics, 189 bands, k·p interpolation between the k-points): 46 s on 16 vCPUs (Intel Xeon)."]}}